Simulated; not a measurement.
{"formula": "CaPd2Sn2", "space_group": "P4/nmm", "property": "electric field gradients and quadrupole couplings", "method": {"name": "r²SCAN", "program": "our DFT code", "known_error": "In our tests on 74 crystals, 83 quadrupole couplings of various elements lay typically 10% from the measured ones, and within 25% four times in five, though small ones can be far off."}, "notes": ["The gradients are for atoms at rest. Vzz is the tensor's principal value of largest size. A coupling is the size of eQVzz/h, for the isotope's tabulated quadrupole moment Q (Stone, IAEA, INDC(NDS)-0833, 2021). A site's number counts its element's sites in the structure's order.", "Spin–orbit coupling is left out, which can move the gradients at and beside Sn. In our tests it moved some heavy elements' by next to nothing, and Bi's in Bi₂Se₃ by over half."], "caution": "Some of these results are doubtful; see the notes after them.", "structure": {"origin_choice": 2, "cell": {"a": 4.519, "c": 10.914}, "sites": [["Ca", "2c", 0.25, 0.25, 0.2436], ["Pd", "2a", 0.75, 0.25, 0], ["Pd", "2c", 0.25, 0.25, 0.6348], ["Sn", "2b", 0.75, 0.25, 0.5], ["Sn", "2c", 0.25, 0.25, 0.8739]], "relaxed_in": "r²SCAN", "starting_structure": "a calculated one from the Alexandria database"}, "values": {"sites": {"Ca": {"Vzz_1e21_V_per_m2": 0.56, "asymmetry": 0.0, "Vzz_axis": "along c", "isotope": "43Ca", "quadrupole_coupling_size_MHz": 0.555, "highest_NQR_line_MHz": 0.119}, "Pd1": {"Vzz_1e21_V_per_m2": 2.89, "asymmetry": 0.0, "isotope": "105Pd", "quadrupole_coupling_size_MHz": 46.1, "highest_NQR_line_MHz": 13.8}, "Pd2": {"Vzz_1e21_V_per_m2": -1.81, "asymmetry": 0.0, "isotope": "105Pd", "quadrupole_coupling_size_MHz": 28.9, "highest_NQR_line_MHz": 8.68}, "Sn1": {"Vzz_1e21_V_per_m2": -12.2, "asymmetry": 0.0}, "Sn2": {"Vzz_1e21_V_per_m2": -1.59, "asymmetry": 0.0}}}, "ground_state": {"method": "r²SCAN", "program": "our DFT code", "energy_above_hull_meV_per_atom": 11, "magnetic_order": "none"}, "notes_on_the_results": {"notes": ["The gradient at Pd1 and Pd2 is what is left of large parts that cancel. In our repeats of gradients over 0.3 × 10²¹ V/m² that passed our other checks, our DFT code's and VASP's sizes differed by over a quarter at 3 of 36 sites of Pd and 12 of 55 of Pt.", "At Pd1, Pd2, Sn1 and Sn2, a coarser mesh of k-points may change the gradient by up to a quarter, or by 0.04 × 10²¹ V/m² where it is small.", "The remaining notes are on the crystal's structure and ground state.", "The crystal's relaxation began in space group P2_1/m with 10 atoms in the primitive cell, and ended within 0.03 Å of the higher symmetry of space group P4/nmm.", "Learned potentials relaxed some other structures of this formula and put them higher, and DFT didn't calculate them, so one may still be lower."]}, "run_times": {"this_property": ["Our DFT code, r²SCAN single point with electric field gradients, 2 runs (10 atoms): 19 s (784 k-points) and 43 s (1,690 k-points) on 16 vCPUs (AMD EPYC)."]}}